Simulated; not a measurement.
{"property": "adsorption energy", "adsorbate": "N2", "adsorbate_name": "nitrogen", "adsorbate_formula": "N2", "surface": "bare W(110)", "series": ["Adsorption of light diatomic gases on bare W(110), changing the molecule", "Adsorption of N2 on the close-packed faces of bare metals, changing the metal", "Adsorption of N2 on the metals, nitrides and oxides that meet in selective deposition, changing the surface"], "definition": "The energy of the slab with one adsorbate, less those of the relaxed clean slab and the free adsorbate, so that a negative one means binding. It has no zero-point, thermal or spin–orbit term.", "method": "Plane-wave PAW DFT, with a dipole correction and Gaussian smearing of 0.2 eV, extrapolated to none. r²SCAN+rVV10 relaxed the slabs at a cutoff of 570 eV with a Γ-centred 3×3 mesh. rev-vdW-DF2, vdW-DF2 and RPBE each relaxed the lowest structure and its references again, with no search of its own (so a looser form may be lower in it) and with the slab scaled to its own lattice, at 510 eV (570 for vdW-DF2). The free adsorbate is in a box, at Γ with 0.01 eV of smearing. The DFT code's cutoffs are the middle of a smooth edge, and its single points have its search for lower electronic states. The slab's runs have no spin.", "slab": "The slab was cut from the bulk crystal, with 4 atomic layers. The lowest 2 are held at the bulk's places. Its cell has 64 W, and one adsorbate on one side, which is 0.88 per nm².", "search": "The learned potential PET-MAD with D3 and another learned potential proposed poses from 208 starts and 24 further moves. DFT took a few steps in 5 trials, and went on to relax 2. The search was for the whole molecule, and didn't look for its reactions, whose products may lie much lower. Starts were put in contact, so a barrier may lie between the gas and a structure here.", "known_errors": "Against 16 measured energies of NH₃ and small organic molecules on Cu, Ag, Au and Pt, r²SCAN+rVV10 failed our check. It missed them by 0.22 eV on average (31% of their mean), always binding too strongly, and changes between like cases by 0.22 eV (42%). The other methods' errors in the energies were 11% in rev-vdW-DF2, 34% in vdW-DF2 and 55% in RPBE (4 cases). Against the RPA on its own structures, on Cu, Ru, Mo and TiN, r²SCAN+rVV10 bound molecules more strongly by 0.42 eV on average (44%, in 38 cases), and atoms and radicals by 0.45 eV (12%, in 17). rev-vdW-DF2 did so by 21% and 13%. In 70 random cases, two searches that were at least as thorough as this one differed by over 0.05 eV in five (by up to 1.2 eV, or about 50%), and in a sixth only one of them found a minimum with the molecule whole. So a lower structure is missed in a few per cent or more. In 25 cases, 1.3 to 2 times the area moved the energy by 0.02 eV on average (1%), and 0.19 at most. On ten metallic faces two more held layers moved CO's and O's energies by 0.06 eV on average (2%), and by 0.13 at most.", "adsorption_energy_eV": {"r²SCAN+rVV10": -1.98, "rev-vdW-DF2": -1.7, "vdW-DF2": -0.69, "RPBE": -0.99}, "agreement": "The 4 functionals agree on the sign. They span 1.29 eV, or 65% of r²SCAN+rVV10's value.", "log10_of_the_desorption_rate_per_s": {"about": "Only an estimate, which takes the binding energy for the barrier. Its prefactor of 1e15 per second is assumed, and could be off by two or three powers of ten. Each 0.1 eV of error in the energy is about another, and r²SCAN+rVV10 mostly binds too strongly, so the true rate is probably higher, and may lie outside the range. A reaction may come first.", "150 °C": {"r²SCAN+rVV10": -9, "range_over_the_functionals": [-9, 7]}, "300 °C": {"r²SCAN+rVV10": -2, "range_over_the_functionals": [-2, 9]}}, "in_r²SCAN+rVV10": {"geometry": {"about": "A bond here is a distance within 0.4 Å of the sum of two covalent radii, or 0.3 Å with H.", "binding": "2 of its N are each bonded to 3 W of the surface.", "bonds_to_the_surface": {"adsorbate N to surface W": {"ang": [2.06, 2.06, 2.21, 2.21, 2.21, 2.21], "bond_index_ICOBI": [0.6, 0.6, 0.35, 0.35, 0.35, 0.35]}}, "height_of_its_lowest_N_over_the_outermost_W_ang": 1.33, "its_most_changed_bonds_free_and_adsorbed_ang": {"N–N": [[1.092, 1.334]]}, "largest_move_in_the_slab_but_for_H_ang": {"W": 0.07}, "shortest_distance_to_its_periodic_images_ang": 9.89}, "parts_of_the_energy_eV": {"straining_the_slab": 0.16, "straining_the_adsorbate": 2.59, "joining_the_two_in_those_shapes": -4.73}, "rVV10's_term_within_the_whole_eV": -0.24, "bader_charges_e": {"net_on_the_adsorbate's_atoms": -1.63, "at_its_closest_bonds_before_and_after": {"adsorbate N": [0.0, -0.81], "surface W": [-0.06, 0.33]}}, "dipole_of_the_free_adsorbate_debye": 0.0, "work_function_clean_and_covered_eV": [4.99, 4.99], "d_band_centre_of_the_clean_site_from_the_fermi_level_eV": {"W": 0.0}, "vibrations": {"about": "Harmonic and unscaled. The slab is fixed. Modes against the surface are rough, and those under 100 cm⁻¹ aren't listed.", "free_per_cm": [2430], "adsorbed_per_cm": [1092, 430, 383, 344, 331, 233], "change_of_zero_point_energy_on_adsorption_eV": 0.02}, "other_relaxed_structures": [{"binding": "1 of its N is bonded to 3 W of the surface; 1 of its N is bonded to 2 W of the surface.", "closest_bonds": ["adsorbate N to surface W, 1.96 Å", "adsorbate N to surface W, 2.17 Å"], "energy_from_the_same_zero_eV": -1.38}], "structure": {"about": "In Å, from the slab's nearest atom, with z along the outward normal.", "cell_ang": [[10.951, 0.0, 0.0], [-3.65, 10.325, 0.0], [0.0, 0.0, 24.0]], "adsorbate": ["N -2.40 1.70 1.28", "N -1.32 0.93 1.28"], "nearest_atoms_of_the_slab": ["W 0.00 0.00 0.00", "W -3.72 2.63 0.00", "W -0.91 2.66 -0.05", "W -2.81 -0.03 -0.04", "W -1.86 1.32 -2.22", "W 1.82 2.62 -0.07", "W -1.86 5.22 -0.07", "W -1.86 -2.59 -0.07", "W -5.54 0.01 -0.07", "W -2.76 3.89 -2.21"]}}, "as_the_other_functionals_relaxed_it": {"rev-vdW-DF2": {"lattice_longer_by_percent": 0.3, "bond_from_its_N_to_W_ang": 2.06}, "vdW-DF2": {"lattice_longer_by_percent": 2.7, "bond_from_its_N_to_W_ang": 2.11}, "RPBE": {"lattice_longer_by_percent": 1.1, "bond_from_its_N_to_W_ang": 2.08}}, "orbital_levels_from_the_vacuum_eV": {"about": "An empty level within 1.2 eV of the vacuum is left out.", "r²SCAN+rVV10": {"free_adsorbate": {"highest_filled": -10.7, "lowest_empty": -1.54}}}, "runs_below": "They are those on the slab with its adsorbate, and any that ran out of memory. The references' had like inputs, and are left out with their warnings. The first steps were stopped after six on purpose, which the DFT code can call a failure.", "run_times": ["relaxations with a learned potential, and not DFT (66 atoms): 10 s on one shared H100.", "search for poses with the learned potential PET-MAD-S 1.6.0 and D3 (66 atoms): 302 s on 16 vCPUs (AMD EPYC).", "r²SCAN+rVV10 first steps from several poses in the DFT code, 2 runs (66 atoms): 452 to 1,842 s each on 8 vCPUs (AMD EPYC).", "r²SCAN+rVV10 forces at displaced structures, for vibrations, in the DFT code (66 atoms): 1,685 s on 8 vCPUs (AMD EPYC).", "r²SCAN+rVV10 single point, 2 runs (66 atoms): 389 to 677 s each on 8 vCPUs (AMD EPYC).", "rev-vdW-DF2 relaxation (66 atoms): 192 s on 8 vCPUs (AMD EPYC).", "rev-vdW-DF2 single point (66 atoms): 91 s on 8 vCPUs (AMD EPYC).", "vdW-DF2 relaxation (66 atoms): 323 s on 8 vCPUs (AMD EPYC).", "vdW-DF2 single point (66 atoms): 89 s on 8 vCPUs (AMD EPYC).", "RPBE relaxation (66 atoms): 204 s on 8 vCPUs (AMD EPYC).", "RPBE single point (66 atoms): 108 s on 8 vCPUs (AMD EPYC)."]}